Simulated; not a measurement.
{"formula": "AgCuCdGeSe4", "space_group": "I-4", "property": "lattice thermal conductivity", "of": {"temperature_K": 600}, "method": {"name": "the phonons' Boltzmann equation with three-phonon, four-phonon and isotope scattering, and wave-like tunnelling between branches, on forces from r²SCAN+rVV10", "program": "The DFT code, phono3py 4.13 and FourPhonon 1.3, with our own scripts for the force constants", "known_error": "In our tests near 300 K, some in PBEsol, crystals that were too anharmonic for this method or had imaginary modes came out at 0.3 to 4 times the measured value."}, "notes": ["Ag and Cu are ordered here on sites with like surroundings, over which a real sample may mix them at random. The conductivity is the ordered model's. Scattering by disorder is left out, so the disordered alloy's may be several times lower, above all where it mixes unlike masses.", "Wavevectors q are in the reciprocal axes of the conventional cell.", "The remaining notes are on the crystal's structure and ground state.", "r²SCAN+rVV10 puts Cu's and Ag's filled d levels too high, so such a compound's gap is typically 0.6 to 1.1 eV too narrow, and can close."], "caution": "Some of these results are doubtful; see the notes after them.", "values": {"conductivity_W_per_m_K": null}, "structure": {"cell": {"a": 5.863, "c": 11.303}, "sites": [["Ag", "2a", 0, 0, 0], ["Cu", "2b", 0, 0, 0.5], ["Cd", "2c", 0, 0.5, 0.25], ["Ge", "2d", 0, 0.5, 0.75], ["Se", "8g", 0.2134, 0.2544, 0.6222]], "relaxed_in": "r²SCAN+rVV10", "starting_structure": "a calculated one from the Open Quantum Materials Database"}, "ground_state": {"method": "r²SCAN+rVV10", "program": "dft", "energy_above_hull_meV_per_atom": 13, "magnetic_order": "none"}, "notes_on_the_results": {"notes": ["The conductivity isn't settled, since in displacements as large as thermal motion's at 600 K the cubic forces are 32.4% of the harmonic ones, and we trust force constants of the lattice at rest only up to 30%. The fitted force constants give no imaginary phonon.", "Its phonons' widths are on average 11.8% of their frequencies, where we trust this perturbation theory only up to 8%. Without four-phonon scattering, whose calculated rates are unsure once they are so high, the mean width would be 7.3%. The solution itself came to 0.53 W/(m K), as a mean over directions. That and the figures below may be far off, and count as no values. In our tests, crystals that were too anharmonic mostly came out at 0.4 to 0.9 times their measured conductivities, but CuI at 4 times. The force constants were fitted to the forces in 178 randomly displaced supercells, without the long-range forces of Born charges, for which the crystal's gap in r²SCAN+rVV10 is too narrow.", "By direction, the solution came to 0.56 W/(m K) in the plane of a and b, and 0.45 along c.", "The heat capacity is 1.69 MJ/(m³ K). In displacements as large as classical thermal motion's, the cubic forces are 32% of the harmonic ones. The strongest bonds set that figure, which says little of a loosely held atom. Over all the modes, most of which carry little heat, the phonons' widths are on average 11.8% of their frequencies, and would be 7.3% without four-phonon scattering. Four-phonon collisions make 43% of the scattering of those that carry the heat.", "Half of the heat is carried by phonons below 27 cm⁻¹, and nine tenths below 97, in a spectrum that reaches 276 and whose widest gap runs from 207 to 251. Half is carried by free paths of over 5.3 nm, in modes that hold 0.79% of the heat capacity. Half is carried by phonons that are faster than 1.6 km/s, and half by those that live longer than 2.9 ps. These medians follow whichever modes still carry the heat, so more scattering can raise them.", "By frequency, in steps of 20 cm⁻¹ from zero, the shares of the heat are 37, 23, 17, 4, 11 and 5%, with 3% above 120. By branch, counted from the lowest at each wavevector, the first 6 carry 26, 22, 10, 4, 6 and 9%, and the other 18 together 22%.", "These are the 8 modes with the largest shares of the heat on this mesh of 1,210 wavevectors, each with its number of equivalent wavevectors, its frequency, speed and lifetime, and their joint share: branch 2 at q = (1/11, 0, 0), ×4, 11 cm⁻¹, 2.0 km/s, 30 ps, 4.1%; branch 1 at q = (1/11, 0, 1/5), ×8, 10 cm⁻¹, 1.3 km/s, 36 ps, 4.0%; branch 1 at q = (1/11, 0, 0), ×4, 10 cm⁻¹, 2.0 km/s, 28 ps, 3.7%; branch 3 at q = (0, 0, 1/5), ×2, 20 cm⁻¹, 3.4 km/s, 14 ps, 3.4%; branch 3 at q = (1/11, 0, 0), ×4, 19 cm⁻¹, 3.6 km/s, 7.0 ps, 3.2%; branch 2 at q = (1/11, 0, 1/5), ×8, 16 cm⁻¹, 1.9 km/s, 13 ps, 2.9%; branch 1 at q = (1/11, 1/11, 1/5), ×8, 14 cm⁻¹, 1.4 km/s, 19 ps, 2.3%; branch 2 at q = (1/11, 1/11, 1/5), ×8, 15 cm⁻¹, 1.5 km/s, 16 ps, 2.2%. The modes nearest Γ also stand for the longer waves that the mesh misses, so their shares, and those of the lowest frequencies, depend on the mesh. The four-phonon rates are sampled at random, so the lifetime and share of a mode that is scattered mostly that way can be far off.", "It would be 71% higher without four-phonon scattering, the same with one isotope of each element, and the same by relaxation times, which treat every collision as resisting the flow. Tunnelling between modes gives 33% of it, or 0.17 W/(m K), which is left out of the shares of the heat above. Our own correction for the longest sound waves, which phono3py's mesh samples poorly, gives 9% of the conductivity. In grains of 100 nm, whose walls scatter every phonon, it is 0.47 W/(m K), or 89% as much. Of the heat in those grains, tunnelling aside, half is carried below 33 cm⁻¹ and nine tenths below 99, and the lowest three branches carry 52%. With the bulk crystal's tunnelling, the conductivity within such a grain is 0.51 W/(m K) along a, 0.51 along b and 0.39 along c. Tunnelling isn't calculated again for the mean values without four-phonon scattering, with one isotope of each element and in grains, but is held at 0.17 W/(m K).", "By the fitted force constants, the lowest optical mode at Γ is 30 cm⁻¹, moving the atoms mostly perpendicular to c, with 32% of its kinetic energy on Se, 30% on Cd and 29% on Ag; and the lowest mode of the waves that double the cell, at q = (1/2, 1/2, 0), is 27 cm⁻¹, moving the atoms mostly perpendicular to c, with 48% of its kinetic energy on Ag, 37% on Se and 14% on Cu. Under 40 cm⁻¹ the fit can be off by tens of cm⁻¹, and can hide a weak instability.", "At 600 K its phonons are strongly damped. Heat then also shifts their frequencies, which is left out, and can change the value by a third or more.", "A separate calculation of its harmonic spectrum, by frozen waves, found no imaginary mode at its own wavevectors."]}, "run_times": {"this_property": ["Drawing of randomly displaced supercells: 1 s on 4 vCPUs (AMD EPYC).", "r²SCAN+rVV10 single point, 182 runs: from 16 s (24 atoms, 32 k-points) to 76 s (40 atoms, 60 k-points) on 16 vCPUs (AMD EPYC), summing to 1.8 h.", "phono3py and FourPhonon, phonon Boltzmann transport with three-phonon scattering and randomly sampled four-phonon processes, after a fit of force constants to given forces (8 atoms, 1,210 three-phonon q-points): 3.4 min on 16 vCPUs (AMD EPYC).", "Together these used 29 vCPU-hours."]}}